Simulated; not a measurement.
{"formula": "LaMnInSe3", "space_group": "P2_1/m", "property": "magnetic ground state among collinear orders", "method": {"name": "r²SCAN+rVV10", "program": "dft", "known_error": "On insulators without a U in our tests, it told rightly whether a magnet has a net moment or is an antiferromagnet in 124 of 135, missed measured ordered moments by 0.4 μB on average, and gave an order to 9 of 22 that really have none. Its competing phases and elements may have used any of our builds. Put on one zero, their energies agreed within 0.13 meV per atom in nine of ten, but about one magnetic run in fifty ended in another state."}, "notes": ["The moments are spins alone, and a site's is that within a sphere whose radius is about 0.4 of its atom's shortest bond.", "Without a U, the gap in r²SCAN+rVV10 of a compound with moments on an open d shell can be several times too narrow."], "caution": "Some of these results are doubtful; see the notes after them.", "values": {"magnetic_order": "antiferromagnetic", "kind_of_order_is_decided_in_this_method": true, "net_moment_μB_per_formula_unit": 0.0, "site_moments_μB": {"Mn": [4.14, -4.14]}, "list_of_orders": [{"order": "the ground state's order (spins opposed in all of the Mn–Mn pairs at 3.23 Å, all at 7.66 Å and all at 8.16 Å)", "energy_meV_per_magnetic_atom": -132}, {"order": "spins opposed in all of the Mn–Mn pairs at 3.23 Å, none at 7.66 Å and all at 8.16 Å", "energy_meV_per_magnetic_atom": -131}, {"order": "spins opposed in all of the Mn–Mn pairs at 3.23 Å, all at 7.66 Å and none at 8.16 Å", "energy_meV_per_magnetic_atom": -130}, {"order": "spins opposed in all of the Mn–Mn pairs at 3.23 Å, none at 7.66 Å and none at 8.16 Å", "energy_meV_per_magnetic_atom": -129}, {"order": "parallel spins", "energy_meV_per_magnetic_atom": 0}]}, "structure": {"cell": {"a": 7.703, "b": 4.303, "c": 10.057, "beta": 98.19}, "sites": [["La", "2e", 0.2364, 0.25, 0.4151], ["Mn", "2e", 0.9668, 0.25, 0.8909], ["In", "2e", 0.6178, 0.25, 0.1665], ["Se", "2e", 0.0385, 0.25, 0.6571], ["Se", "2e", 0.2034, 0.25, 0.0892], ["Se", "2e", 0.5145, 0.25, 0.6577]], "relaxed_in": "r²SCAN+rVV10", "starting_structure": "a calculated one from the Open Quantum Materials Database"}, "ground_state": {"method": "r²SCAN+rVV10", "program": "dft", "energy_above_hull_meV_per_atom": 65}, "notes_on_the_results": {"notes": ["By their coarse meshes of k-points, the list's energies can be several meV off.", "Spins are opposed in all of the Mn–Mn pairs at 3.06 Å and in none at 4.30 Å. The spins form alternating (120) layers, 2.1 Å apart.", "This is the lowest state found from ten collinear starts. The list's distances and energies, per Mn, are from rougher runs with fewer k-points, on the structure relaxed from parallel spins. With the two compared states relaxed and with the full k-points, this state lies 160 meV per Mn below parallel spins. The list leaves out further states, from −105 up."]}}